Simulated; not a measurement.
{"formula": "Eu2CdZnGe2", "space_group": "P3m1", "property": "magnetic ground state among collinear orders", "method": {"name": "r²SCAN", "program": "dft", "known_error": "On compounds whose moments are Eu's in our tests, it told rightly whether a magnet has a net moment or is an antiferromagnet in 40 of 65, gave a net moment to 25 of the 51 antiferromagnets, and gave moments to all 6 that have no magnetic order. Its competing phases and elements may have used any of our builds. Put on one zero, their energies agreed within 0.13 meV per atom in nine of ten, but about one magnetic run in fifty ended in another state."}, "notes": ["The moments are spins alone, and a site's is that within a sphere whose radius is about 0.4 of its atom's shortest bond.", "A label such as Eu1 counts that element's sites, in the structure's order.", "The polarisation is averaged over about 0.1 eV.", "Eu's filled 4f levels lie too high, and can add states of one spin at the Fermi level, so the polarisation may be far too large.", "r²SCAN puts Eu's filled 4f levels too high, which narrows the gap of a compound of divalent Eu or closes it, and its volume can be 5% too small.", "r²SCAN can choose the wrong magnetic order in a metal."], "caution": "Some of these results are doubtful; see the notes after them.", "structure": {"cell": {"a": 4.51, "c": 8.055}, "sites": [["Eu", "1a", 0, 0, 0], ["Eu", "1a", 0, 0, 0.4871], ["Cd", "1b", "1/3", "2/3", 0.726], ["Zn", "1c", "2/3", "1/3", 0.2276], ["Ge", "1b", "1/3", "2/3", 0.2673], ["Ge", "1c", "2/3", "1/3", 0.7809]], "relaxed_in": "r²SCAN", "starting_structure": "a calculated one from the Open Quantum Materials Database"}, "values": {"magnetic_order": "ferromagnetic", "kind_of_order_is_decided_in_this_method": true, "net_moment_μB_per_formula_unit": 14.0, "magnetisation_T": 1.15, "site_moments_μB": {"Eu1": 6.81, "Eu2": 6.83, "Ge1": -0.05, "Ge2": -0.06}, "spin_polarisation_at_fermi_level_percent": 96, "list_of_orders": [{"order": "parallel spins", "energy_meV_per_magnetic_atom": 0}, {"order": "spins opposed in none of the Eu1–Eu2 pairs at 3.92 Å, all at 4.13 Å and none of the Eu1–Eu1 pairs at 4.51 Å", "energy_meV_per_magnetic_atom": 8.9}, {"order": "spins opposed in half of the Eu1–Eu2 pairs at 3.92 Å, half at 4.13 Å and none of the Eu1–Eu1 pairs at 4.51 Å", "energy_meV_per_magnetic_atom": 16.2}, {"order": "spins opposed in all of the Eu1–Eu2 pairs at 3.92 Å, none at 4.13 Å and none of the Eu1–Eu1 pairs at 4.51 Å", "energy_meV_per_magnetic_atom": 17.4}]}, "ground_state": {"method": "r²SCAN", "program": "dft", "energy_above_hull_meV_per_atom": 40}, "notes_on_the_results": {"notes": ["By their coarse meshes of k-points, the list's energies can be several meV off.", "This is the lowest state found from nine collinear starts. The list's distances and energies, per Eu, are from rougher runs with fewer k-points, on the structure relaxed from parallel spins. With the full k-points, and relaxed only where that promised a gain, the best other state of short period (spins opposed in none of the Eu1–Eu2 pairs at 3.92 Å, none at 4.13 Å and 2/3 of Eu1–Eu1 at 4.51 Å) lies 16.2 meV per Eu higher. An order that turns over less often, as with two layers up and two down, or unevenly, as with one spin in four, lies closer to parallel spins, at +8.8 meV per Eu with the full k-points, but isn't counted as the best other state. The list leaves out further states, from +16.2 up.", "The minority spin has a gap of 0.12 eV, with the Fermi level within 0.05 eV of its lower edge."]}}